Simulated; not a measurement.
{"formula": "CsV3[BP2O8(OH)2]2·2H2O", "space_group": "C2/m", "property": "Bader charges", "method": {"name": "r²SCAN+U (U = 1 eV on V), with Bader's analysis of the density", "program": "our DFT code", "known_error": "In our tests on over 100 crystals, our DFT code's and VASP's mean charges of an element differed by 0.01 e in the median, and by about 0.3 e at most, in perchlorates, where our DFT code's match a calculation with all the electrons."}, "notes": ["Sites are numbered by element in the order of the structure's list, and are given only where an element's atoms differ by 0.05 e or more.", "A Bader charge is not an oxidation state: in a salt it's usually smaller, and in an alloy it also counts how the atoms share the space.", "Our own script averages the atoms' charges, and gives any maximum of the density on a bond between two like atoms of a non-metal or metalloid to those atoms.", "The remaining notes are on the crystal's structure and ground state.", "In our tests on oxides, the gap in r²SCAN with a U missed measured ones by 0.5 eV on average, and was about as often too wide as too narrow.", "r²SCAN+U can choose the wrong magnetic order, or give one to a crystal that really has none."], "caution": "The crystal's structure or ground state is in some doubt; see the notes after the results.", "values": {"mean_charges_e": {"Cs": 0.93, "V": 2.06, "H": 0.64, "B": 2.45, "P": 3.89, "O": -1.49}, "charges_of_unlike_sites_e": {"O1": -1.24, "O2": -1.42, "O3": -1.51, "O4": -1.61, "O5": -1.52, "O6": -1.51}, "mean_basin_volumes_Å3": {"Cs": 38.8, "V": 8.0, "H": 1.6, "B": 1.1, "P": 2.8, "O": 14.9}}, "structure": {"cell": {"a": 9.56, "b": 18.523, "c": 5.04, "beta": 110.51}, "sites": [["Cs", "2a", 0, 0, 0], ["V", "2d", 0, 0.5, 0.5], ["V", "4e", 0.25, 0.25, 0], ["H", "8j", 0.0281, 0.248, 0.2559], ["H", "8j", 0.1389, 0.459, 0.0315], ["B", "4h", 0, 0.1652, 0.5], ["P", "8j", 0.2143, 0.3605, 0.4793], ["O", "4i", 0.3492, 0, 0.0817], ["O", "8j", 0.0509, 0.2117, 0.7528], ["O", "8j", 0.117, 0.4275, 0.3742], ["O", "8j", 0.1238, 0.1174, 0.5049], ["O", "8j", 0.16, 0.2992, 0.2645], ["O", "8j", 0.2162, 0.3398, 0.7729]], "relaxed_in": "r²SCAN+U (U = 1 eV on V)", "starting_structure": "a calculated one from the Materials Project"}, "ground_state": {"method": "r²SCAN+U", "program": "our DFT code", "energy_above_hull_meV_per_atom": 0, "magnetic_order": "ferromagnetic", "kind_of_order_is_decided_in_this_method": false}, "notes_on_the_results": {"notes": ["The remaining notes are on the crystal's structure and ground state.", "The magnetic order is undecided, since the lowest states are too close to rank with confidence.", "The gap depends on the order: in r²SCAN+U and on the same k-points, another state, with opposed spins and no net moment, has a gap that is 0.14 eV wider."]}, "run_times": {"this_property": ["Our DFT code, r²SCAN+U single point with Bader charges (40 atoms, 108 k-points, spin-polarised): 81 s on 16 vCPUs (AMD EPYC)."]}}